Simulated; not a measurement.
{"formula": "Na2PaSb2Se6", "space_group": "C2/m", "property": "magnetic ground state among collinear orders", "method": {"name": "r²SCAN+rVV10", "program": "dft", "known_error": "On compounds of Ce, Yb and the actinides in our tests, it told rightly whether a magnet has a net moment or is an antiferromagnet in 29 of 41, and gave moments to 30 of 43 that have no magnetic order. Its competing phases and elements may have used any of our builds. Put on one zero, their energies agreed within 0.13 meV per atom in nine of ten, but about one magnetic run in fifty ended in another state."}, "notes": ["The moments are spins alone, and a site's is that within a sphere whose radius is about 0.4 of its atom's shortest bond.", "The values with spin–orbit coupling rest on a further run, with no atom moved and the spins started along c. All the others leave it out.", "Few compounds of Pa have been made, so a missing competing phase is likelier than usual.", "A partly filled 5f shell has several states in r²SCAN, and a calculation can end in one that is up to 0.1 eV per atom above the lowest, with another gap and another ranking of the magnetic orders.", "The moments on protactinium are the spins alone, without the orbital moment, which opposes the spin and is usually as large or larger. The real moments on protactinium, and their order, may be quite different, or they may vanish.", "r²SCAN puts the filled 5f levels of protactinium too high and the empty ones too low, so the real gap may be much wider than r²SCAN's.", "With spin–orbit coupling a gap in r²SCAN+rVV10 is usually too narrow, so it needn't be nearer the real one than the gap without."], "caution": "Some of these results are doubtful; see the notes after them.", "structure": {"cell": {"a": 7.174, "b": 12.437, "c": 7.304, "beta": 109.89}, "sites": [["Na", "4g", 0, 0.1682, 0], ["Pa", "2c", 0, 0, 0.5], ["Sb", "4h", 0, 0.3307, 0.5], ["Se", "4i", 0.2482, 0, 0.2668], ["Se", "8j", 0.2452, 0.168, 0.7323]], "relaxed_in": "r²SCAN+rVV10", "starting_structure": "a calculated one from the Alexandria database"}, "values": {"magnetic_order": "ferromagnetic", "kind_of_order_is_decided_in_this_method": false, "net_moment_μB_per_formula_unit": 1.0, "magnetisation_T": 0.038, "site_moments_μB": {"Pa": 0.98}, "with_spin_orbit": {"sizes_of_spin_moments_μB": {"Pa": 0.89}, "net_spin_moment_μB_per_formula_unit": 0.93}, "without_it_on_the_same_k_points": {"sizes_of_spin_moments_μB": {"Pa": 0.98}, "net_spin_moment_μB_per_formula_unit": 1.0}, "list_of_orders": [{"order": "spins opposed in 2/3 of the Pa–Pa pairs at 7.18 Å and none at 7.30 Å", "energy_meV_per_magnetic_atom": -94}, {"order": "spins opposed in none of the Pa–Pa pairs at 7.18 Å and all at 7.30 Å", "energy_meV_per_magnetic_atom": 0.0}, {"order": "parallel spins", "energy_meV_per_magnetic_atom": 0}, {"order": "spins opposed in 2/3 of the Pa–Pa pairs at 7.18 Å and all at 7.30 Å", "energy_meV_per_magnetic_atom": 0.2}]}, "ground_state": {"method": "r²SCAN+rVV10", "program": "dft", "energy_above_hull_meV_per_atom": 45}, "notes_on_the_results": {"notes": ["By their coarse meshes of k-points, the list's energies can be several meV off.", "The magnetic order is undecided, since the lowest states are too close to rank with confidence. One of them has opposed spins and no net moment, and the values are for another.", "This is the lowest state found from seven collinear starts. The list's distances and energies, per Pa, are from rougher runs with fewer k-points, on the structure relaxed from parallel spins. With the full k-points, and relaxed only where that promised a gain, the best other state lies 0.2 meV per Pa higher. The list leaves out further states, from +92 up.", "The rougher runs and the final ones disagree by far more than their k-points explain, so they probably reached different fillings of the orbitals. So the differences from parallel spins in the list aren't couplings of the spins, and the order is in doubt."]}}